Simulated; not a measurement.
{"formula": "US2O9", "space_group": "P-1", "property": "band gap", "method": {"name": "HSE06, without phonons or spin–orbit coupling, but for the values that name the coupling", "program": "dft"}, "notes": ["HSE06's band edges were sought on its k-mesh, at points where the ground state's bands lie at or near their edges, and where its own levels pointed to a narrower gap. So a place that symmetry doesn't fix is usually taken from those bands, and is only rough.", "The change that spin–orbit coupling makes to the gap is from HSE06 made self-consistent with it.", "Coordinates of k are in the reciprocal axes of the conventional cell."], "structure": {"cell": {"a": 6.549, "b": 6.877, "c": 8.052, "alpha": 87.43, "beta": 78.79, "gamma": 75.14}, "sites": [["U", "2i", 0.2051, 0.1984, 0.2524], ["S", "2i", 0.0179, 0.7491, 0.1499], ["S", "2i", 0.3928, 0.259, 0.6448], ["O", "2i", 0.0208, 0.2873, 0.0157], ["O", "2i", 0.0312, 0.7942, 0.5998], ["O", "2i", 0.0992, 0.5651, 0.2374], ["O", "2i", 0.1429, 0.8951, 0.1457], ["O", "2i", 0.2083, 0.1381, 0.7381], ["O", "2i", 0.3323, 0.3173, 0.4812], ["O", "2i", 0.3826, 0.4198, 0.7528], ["O", "2i", 0.4157, 0.908, 0.3739], ["O", "2i", 0.4416, 0.1927, 0.1057]], "relaxed_in": "r²SCAN", "starting_structure": "a calculated one from the Materials Project"}, "values": {"band_gap_eV": 4.65, "gap_type": "indirect", "valence_top_at": "Γ", "conduction_bottom_at": "near k = (0.27, −0.15, 0.27)", "least_direct_gap_eV": 4.68, "least_direct_gap_at": "Γ", "band_gap_with_spin_orbit_eV": 4.33, "gap_type_with_spin_orbit": "direct, or nearly so", "least_direct_gap_with_spin_orbit_eV": 4.33}, "ground_state": {"method": "r²SCAN", "program": "dft", "energy_above_hull_meV_per_atom": 0, "band_gap_eV": 2.72, "band_gap_with_spin_orbit_eV": 2.31, "magnetic_order": "none"}, "notes_on_the_results": {"notes": ["A uranyl group also absorbs light from about 2.5 eV (Skrodzki et al., 2018, Sci. Rep. 8, 11629), by an excitation within the group, which a band gap leaves out."]}, "run_times": {"this_property": ["HSE06 single point with band energies, 2 runs (24 atoms): 87 s (12 k-points, bands at 1 k-point) and 4.8 min (36 k-points, bands at 3 k-points) on 16 vCPUs.", "HSE06+SOC single point with band energies (24 atoms, 12 k-points, bands at 1 k-point): 6.2 min on 32 vCPUs (AMD EPYC).", "Together these used 5.0 vCPU-hours."]}}